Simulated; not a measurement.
{"formula": "BaBiO2I", "space_group": "Cmcm", "property": "orbital make-up of the electronic states", "method": {"name": "r²SCAN, with Löwdin's projections of the states", "program": "our DFT code", "known_error": "In our tests on 61 crystals, our DFT code and VASP agreed within 0.05 eV on a centre and 1 point on a share nine times in ten, but another choice of orbitals often changes a share by 10 to 60% of itself, and typically moves a centre by 0.1 eV, or by 0.3 for an early metal's d and 0.7 for a metal's p."}, "notes": ["Our DFT code projects the states on free atoms' orbitals, made orthogonal by Löwdin's method, and our own script averages over energy, so counts and shares are approximate.", "A shell's centre is the mean energy of the middle 80% of its filled states, over all its element's atoms, and its marks are the means around their 10% and 90% points. Its count includes its share of the bonds, so a formally empty shell has one too.", "What a shell has below the lowest energy that is counted, as in the 2s bands of N, O and F, is left out, so its count can be short.", "Energies are from the valence-band top, and states are counted down to −12 eV, or −17 for Ba 5p and Bi 6s. A shell may have gaps between its marks, so its centre is a mean and needn't be a level. Weight in a distant band can pull a mark far out, and the centre too.", "The shares of the highest filled and the lowest empty state are means over any states that are degenerate with them. Those within 0.3 eV can differ, since a flatter band nearby can outweigh that state.", "The rest of the states lies in shells that aren't named, such as most elements' outer s, or in no orbital, as between the atoms. Most metals' empty p shells aren't projected on, so their neighbours' counts and shares take in part of that weight.", "The empty d shell of Ba is projected on for the shares, and not for the counts.", "The d shell of Ba is wide enough to take in part of the neighbours' states, so its weight in the filled states can be too high.", "These states are calculated without spin–orbit coupling, which would split Ba 5p, Bi 6p and I 5p.", "The remaining notes are on the crystal's structure and ground state.", "With spin–orbit coupling a gap in r²SCAN is usually too narrow, so it needn't be nearer the real one than the gap without."], "structure": {"cell": {"a": 6.11, "b": 14.274, "c": 5.864}, "sites": [["Ba", "4c", 0, 0.1009, 0.25], ["Bi", "4c", 0, 0.432, 0.25], ["O", "8e", 0.2785, 0, 0], ["I", "4c", 0, 0.7527, 0.25]], "relaxed_in": "r²SCAN", "starting_structure": "a measured one from the Crystallography Open Database"}, "values": {"filled_shells": {"Ba 5p": {"electrons_per_atom": 5.9, "centre_eV": -10.99, "lower_mark_eV": -11.4, "upper_mark_eV": -10.3}, "Bi 6s": {"electrons_per_atom": 1.7, "centre_eV": -8.24, "lower_mark_eV": -9.9, "upper_mark_eV": -1.4}, "Bi 6p": {"electrons_per_atom": 1.5, "centre_eV": -2.97, "lower_mark_eV": -4.2, "upper_mark_eV": -1.0}, "O 2p": {"electrons_per_atom": 5.1, "centre_eV": -1.94, "lower_mark_eV": -4.8, "upper_mark_eV": -0.7}, "I 5p": {"electrons_per_atom": 5.7, "centre_eV": -1.27, "lower_mark_eV": -2.4, "upper_mark_eV": -0.5}}, "shares_within_0.3_eV_of_the_valence_band_top_percent": {"O 2p": 61, "Bi 6s": 14, "I 5p": 12, "Bi 6p": 9, "Ba 5d": 2, "the rest": 3}, "shares_within_0.3_eV_of_the_conduction_band_bottom_percent": {"Bi 6p": 53, "Ba 5d": 12, "O 2p": 6, "I 5p": 3, "Bi 6s": 2, "the rest": 25}, "shares_of_the_highest_filled_state_percent": {"O 2p": 65, "Bi 6s": 14, "I 5p": 10, "Bi 6p": 7, "Ba 5d": 1, "the rest": 3}, "shares_of_the_lowest_empty_state_percent": {"Bi 6p": 42, "Ba 5d": 21, "O 2p": 7, "Bi 6s": 2, "the rest": 28}}, "ground_state": {"method": "r²SCAN", "program": "our DFT code", "energy_above_hull_meV_per_atom": 0, "magnetic_order": "none"}, "notes_on_the_results": {"notes": ["The highest energy at which Ba 5p holds most of the states is −10.61 eV, and the next band begins 0.70 eV above that.", "The remaining notes are on the crystal's structure and ground state.", "Without spin–orbit coupling, a wide gap in r²SCAN of an oxide of Bi is typically within about 10% of the measured edge of absorption."]}, "run_times": {"this_property": ["Our DFT code, r²SCAN single point with density of states, 2 runs (10 atoms, 5×5×5 k-mesh, 10×10×10 k-mesh for the density of states): 19 to 22 s each on 16 vCPUs (AMD EPYC).", "Of these, the runs added for the analysis of the shells (methods run: r²SCAN) used 5.9 vCPU-minutes.", "Of these, the runs added for the analysis of the band edges (methods run: r²SCAN) used 5.1 vCPU-minutes.", "A calculation may also rest on runs that weren't added for it."]}}